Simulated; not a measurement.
{"series": "Core levels of the products of the adsorption of compounds of P on bare Cu(111)", "what_changes": "the ligands", "about": "These values are gathered from the members' own records, and the series may have further members that aren't given here. A pair of members is compared in the methods that have both. The methods disagree on it if two put it in opposite orders, each by more than any stated margin, and it's otherwise too close to tell if one is within that margin. Signs are counted likewise. A percentage is null where the mean size is within the margin. Agreement between methods doesn't show that they're right.", "quantities": [{"quantity": "P 2p3/2 binding energy from the Fermi level, in eV", "methods_and_checks": ["Plane-wave PAW DFT in VASP 6.6.1, as the difference of total energies with and without a core hole, corrected on a surface for the hole's periodic images. Each functional takes the same structure, which r²SCAN+rVV10 in our DFT code relaxed, mostly from a learned potential's proposal. Each element's binding energies are tied to one measured line, so the functionals' agreement on their size shows little, and it's their changes between members that test them. The runs have a frozen core, and on our test molecules r²SCAN's 2p shifts of Al, Si, P and S were on average 6 to 7% larger than all-electron PySCF's, by up to 0.6 eV, and some metals' were off by as large a share or more. A small shift whose initial- and final-state parts nearly cancel can be off by a larger one. A member with unlike atoms of an element gives the sort that its note names. Unless the quantity names an element, that atom can be of another element from one member to the next, as the one that binds comes first. Outside metals each face has its own zero, its vacuum level, so a change of binding energy between faces includes that of their potentials, and spectra wouldn't show it as it stands. Members can differ in their site and coverage, and their own records have the known errors."], "members": [{"member": "PCl3", "note": "2p3/2 of P, bonded to 4 Cu of the surface; its sort is unchecked against measurements", "r²SCAN": 127.75, "RPBE": 127.9, "PBEsol": 128.07}, {"member": "POCl3", "note": "2p3/2 of P in Cl2OP, bonded to O and 2 Cl, and to Cu of the surface; its sort is unchecked against measurements", "r²SCAN": 131.85, "RPBE": 131.72, "PBEsol": 131.72}], "agreement": {"margin": 0.1, "all methods": {"on_each_member's_sign": {"agree": 2, "disagree": 0}, "on_each_pair's_order": {"agree": 1, "disagree": 0}}, "RPBE against r²SCAN": {"on_each_member's_sign": {"agree": 2, "disagree": 0}, "on_each_pair's_order": {"agree": 1, "disagree": 0}, "mean_difference": 0.01, "mean_absolute_difference_as_percent_of_the_mean_size": 0.1, "mean_absolute_difference_in_changes_between_members_as_percent_of_their_mean_size": 6.8}, "PBEsol against r²SCAN": {"on_each_member's_sign": {"agree": 2, "disagree": 0}, "on_each_pair's_order": {"agree": 1, "disagree": 0}, "mean_difference": 0.095, "mean_absolute_difference_as_percent_of_the_mean_size": 0.2, "mean_absolute_difference_in_changes_between_members_as_percent_of_their_mean_size": 11.0}}}, {"quantity": "shift of the named atom's line from the free molecule's, in eV", "methods_and_checks": ["Plane-wave PAW DFT in VASP 6.6.1, as the difference of total energies with and without a core hole, corrected on a surface for the hole's periodic images. Each functional takes the same structure, which r²SCAN+rVV10 in our DFT code relaxed, mostly from a learned potential's proposal. Each element's binding energies are tied to one measured line, so the functionals' agreement on their size shows little, and it's their changes between members that test them. The runs have a frozen core, and on our test molecules r²SCAN's 2p shifts of Al, Si, P and S were on average 6 to 7% larger than all-electron PySCF's, by up to 0.6 eV, and some metals' were off by as large a share or more. A small shift whose initial- and final-state parts nearly cancel can be off by a larger one. A member with unlike atoms of an element gives the sort that its note names. Unless the quantity names an element, that atom can be of another element from one member to the next, as the one that binds comes first. Outside metals each face has its own zero, its vacuum level, so a change of binding energy between faces includes that of their potentials, and spectra wouldn't show it as it stands. Members can differ in their site and coverage, and their own records have the known errors."], "members": [{"member": "PCl3", "note": "2p3/2 of P, bonded to 4 Cu of the surface; counted from free PCl3's P bonded to 3 Cl; its sort is unchecked against measurements", "r²SCAN": -7.26, "RPBE": -7.13, "PBEsol": -6.74}, {"member": "POCl3", "note": "2p3/2 of P in Cl2OP, bonded to O and 2 Cl, and to Cu of the surface; counted from free POCl3's P bonded to O and 3 Cl; its sort is unchecked against measurements", "r²SCAN": -4.31, "RPBE": -4.34, "PBEsol": -4.08}], "agreement": {"margin": 0.1, "all methods": {"on_each_member's_sign": {"agree": 2, "disagree": 0}, "on_each_pair's_order": {"agree": 1, "disagree": 0}}, "RPBE against r²SCAN": {"on_each_member's_sign": {"agree": 2, "disagree": 0}, "on_each_pair's_order": {"agree": 1, "disagree": 0}, "mean_difference": 0.05, "mean_absolute_difference_as_percent_of_the_mean_size": 1.4, "mean_absolute_difference_in_changes_between_members_as_percent_of_their_mean_size": 5.4}, "PBEsol against r²SCAN": {"on_each_member's_sign": {"agree": 2, "disagree": 0}, "on_each_pair's_order": {"agree": 1, "disagree": 0}, "mean_difference": 0.375, "mean_absolute_difference_as_percent_of_the_mean_size": 6.5, "mean_absolute_difference_in_changes_between_members_as_percent_of_their_mean_size": 9.8}}}, {"quantity": "Cl 2p3/2 binding energy from the Fermi level, in eV", "methods_and_checks": ["Plane-wave PAW DFT in VASP 6.6.1, as the difference of total energies with and without a core hole, corrected on a surface for the hole's periodic images. Each functional takes the same structure, which r²SCAN+rVV10 in our DFT code relaxed, mostly from a learned potential's proposal. Each element's binding energies are tied to one measured line, so the functionals' agreement on their size shows little, and it's their changes between members that test them. The runs have a frozen core, and on our test molecules r²SCAN's 2p shifts of Al, Si, P and S were on average 6 to 7% larger than all-electron PySCF's, by up to 0.6 eV, and some metals' were off by as large a share or more. A small shift whose initial- and final-state parts nearly cancel can be off by a larger one. A member with unlike atoms of an element gives the sort that its note names. Unless the quantity names an element, that atom can be of another element from one member to the next, as the one that binds comes first. Outside metals each face has its own zero, its vacuum level, so a change of binding energy between faces includes that of their potentials, and spectra wouldn't show it as it stands. Members can differ in their site and coverage, and their own records have the known errors."], "members": [{"member": "PCl3", "note": "2p3/2 of Cl, bonded to 3 Cu of the surface; its sort is unchecked against measurements", "r²SCAN": 198.24, "RPBE": 198.31, "PBEsol": 198.33}, {"member": "POCl3", "note": "2p3/2 of Cl, bonded to 3 Cu of the surface; its sort is unchecked against measurements", "r²SCAN": 198.3, "RPBE": 198.37, "PBEsol": 198.38}], "agreement": {"margin": 0.1, "all methods": {"on_each_member's_sign": {"agree": 2, "disagree": 0}, "on_each_pair's_order": {"agree": 0, "disagree": 0, "too_close_to_tell": 1}}, "RPBE against r²SCAN": {"on_each_member's_sign": {"agree": 2, "disagree": 0}, "on_each_pair's_order": {"agree": 0, "disagree": 0, "too_close_to_tell": 1}, "mean_difference": 0.07, "mean_absolute_difference_as_percent_of_the_mean_size": 0.0, "mean_absolute_difference_in_changes_between_members_as_percent_of_their_mean_size": null}, "PBEsol against r²SCAN": {"on_each_member's_sign": {"agree": 2, "disagree": 0}, "on_each_pair's_order": {"agree": 0, "disagree": 0, "too_close_to_tell": 1}, "mean_difference": 0.085, "mean_absolute_difference_as_percent_of_the_mean_size": 0.0, "mean_absolute_difference_in_changes_between_members_as_percent_of_their_mean_size": null}}}, {"quantity": "shift from the substrate's own line, of a surface atom that the species has changed, in eV", "methods_and_checks": ["Plane-wave PAW DFT in VASP 6.6.1, as the difference of total energies with and without a core hole, corrected on a surface for the hole's periodic images. Each functional takes the same structure, which r²SCAN+rVV10 in our DFT code relaxed, mostly from a learned potential's proposal. Each element's binding energies are tied to one measured line, so the functionals' agreement on their size shows little, and it's their changes between members that test them. The runs have a frozen core, and on our test molecules r²SCAN's 2p shifts of Al, Si, P and S were on average 6 to 7% larger than all-electron PySCF's, by up to 0.6 eV, and some metals' were off by as large a share or more. A small shift whose initial- and final-state parts nearly cancel can be off by a larger one. A member with unlike atoms of an element gives the sort that its note names. Unless the quantity names an element, that atom can be of another element from one member to the next, as the one that binds comes first. Outside metals each face has its own zero, its vacuum level, so a change of binding energy between faces includes that of their potentials, and spectra wouldn't show it as it stands. Members can differ in their site and coverage, and their own records have the known errors."], "members": [{"member": "PCl3", "note": "2p3/2 of surface Cu bonded to 9 Cu, and to P of the species; the mean of 1 at -0.11 and 2 at 0.19 in r²SCAN; its sort is unchecked against measurements", "r²SCAN": 0.09, "RPBE": 0.1, "PBEsol": 0.1}, {"member": "POCl3", "note": "2p3/2 of surface Cu bonded to 9 Cu, and to O of the species; its sort is unchecked against measurements", "r²SCAN": -0.3, "RPBE": -0.3, "PBEsol": -0.29}], "agreement": {"margin": 0.1, "all methods": {"on_each_member's_sign": {"agree": 1, "disagree": 0, "too_close_to_tell": 1}, "on_each_pair's_order": {"agree": 1, "disagree": 0}}, "RPBE against r²SCAN": {"on_each_member's_sign": {"agree": 1, "disagree": 0, "too_close_to_tell": 1}, "on_each_pair's_order": {"agree": 1, "disagree": 0}, "mean_difference": 0.005, "mean_absolute_difference_as_percent_of_the_mean_size": 2.6, "mean_absolute_difference_in_changes_between_members_as_percent_of_their_mean_size": 2.6}, "PBEsol against r²SCAN": {"on_each_member's_sign": {"agree": 1, "disagree": 0, "too_close_to_tell": 1}, "on_each_pair's_order": {"agree": 1, "disagree": 0}, "mean_difference": 0.01, "mean_absolute_difference_as_percent_of_the_mean_size": 5.1, "mean_absolute_difference_in_changes_between_members_as_percent_of_their_mean_size": 0.0}}}]}